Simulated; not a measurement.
{"formula": "WSb2O6", "space_group": "P-1", "property": "Seebeck coefficient against doping and temperature", "of": {"carriers": "electrons"}, "method": {"name": "Boltzmann equation at a constant relaxation time, on r²SCAN's bands with spin–orbit coupling", "program": "The DFT code and BoltzTraP2 26.3.1", "known_error": "In our only tests with gaps over 1 eV in r²SCAN, on three oxides and TiCoSb, whose gaps reach 2.2 eV, it fell short of all 14 measured coefficients, typically by a third. Our checks add no k-points between the lines that a note describes, so a value can occasionally be off by several times what they show, above all where many bands cross near an edge, as in a supercell."}, "notes": ["Each mass is that of one parabolic band with as many electrons and the same conductivity or Seebeck coefficient.", "While one sign of carrier conducts, the coefficient depends on how the relaxation time changes with energy, and not on its length. The second set of values has scattering in proportion to the density of states, which in doped crystals missed measurements by more, nearly always falling short, and sometimes had the wrong sign.", "The highest power factor is sought among the dopings of 10¹⁷ to 10²¹ per cm³ that give the coefficient the carriers' own sign, and leave the Fermi level within 0.5 eV of the gap.", "Doping only moves the Fermi level in the static crystal's bands, which is crude at 10²¹ per cm³. Phonon drag and polarons are left out, and whether the crystal can be so doped or so heated isn't calculated.", "The remaining notes are on the crystal's structure and ground state.", "The gap in r²SCAN is typically 20 to 30% too narrow, by our tests."], "caution": "Some of these results are doubtful; see the notes after them.", "values": {"net_doping_per_cm3": [1e+18, 1e+19, 1e+20, 1e+21], "seebeck_coefficient_microvolt_per_K": {"300 K": [-530, -332, -137, -17], "600 K": [-591, -392, -195, -33], "900 K": [-625, -426, -229, -48]}, "seebeck_coefficient_with_scattering_by_density_of_states_microvolt_per_K": {"300 K": [-525, -327, -133, -9], "600 K": [-583, -385, -187, -18], "900 K": [-614, -416, -217, -26]}, "seebeck_coefficient_by_axis_microvolt_per_K": {"best conducting": {"300 K": [-531, -332, -138, -17], "600 K": [-591, -392, -195, -33], "900 K": [-625, -427, -229, -48]}, "second": {"300 K": [-530, -332, -137, -17], "600 K": [-590, -392, -195, -34], "900 K": [-625, -426, -228, -49]}, "third": {"300 K": [-435, -236, -38, -46], "600 K": [-497, -299, -105, -271], "900 K": [-613, -437, -286, -421]}}, "conductivity_over_relaxation_time_1e18_per_ohm_m_s": {"300 K": [0.034, 0.34, 3.3, 26], "600 K": [0.032, 0.32, 3.2, 25], "900 K": [0.031, 0.31, 3.0, 24]}, "conductivity_over_relaxation_time_by_axis_1e18_per_ohm_m_s": {"best conducting": {"300 K": [0.062, 0.62, 6.1, 47], "600 K": [0.059, 0.59, 5.8, 46], "900 K": [0.056, 0.56, 5.5, 44]}, "second": {"300 K": [0.039, 0.39, 3.9, 30], "600 K": [0.038, 0.38, 3.7, 29], "900 K": [0.036, 0.36, 3.5, 28]}, "third": {"300 K": [9.9e-05, 0.00091, 0.0044, 0.011], "600 K": [4.4e-05, 0.00042, 0.0028, 0.017], "900 K": [3.1e-05, 0.0003, 0.0025, 0.062]}}, "undoped_seebeck_coefficient_microvolt_per_K": {"900 K": -445}, "undoped_seebeck_coefficient_with_scattering_by_density_of_states_microvolt_per_K": {"900 K": -928}, "undoped_seebeck_coefficient_by_axis_microvolt_per_K": {"best conducting": {"900 K": -459}, "second": {"900 K": -874}, "third": {"900 K": 787}}, "undoped_conductivity_over_relaxation_time_1e18_per_ohm_m_s": {"900 K": 0.00016}, "undoped_conductivity_over_relaxation_time_by_axis_1e18_per_ohm_m_s": {"best conducting": {"900 K": 0.00028}, "second": {"900 K": 0.00015}, "third": {"900 K": 5.4e-05}}, "undoped_carriers_of_each_sign_per_cm3": {"900 K": 3700000000000000.0}, "fermi_level_above_the_conduction_band_bottom_eV": {"300 K": [-0.1, -0.04, 0.04, 0.35], "600 K": [-0.25, -0.13, 0.01, 0.34], "900 K": [-0.41, -0.23, -0.03, 0.34]}, "conductivity_mass_in_electron_masses": {"300 K": [0.84, 0.84, 0.85, 1.1], "600 K": [0.87, 0.88, 0.89, 1.1], "900 K": [0.92, 0.92, 0.93, 1.2]}, "seebeck_mass_in_electron_masses": {"300 K": [1.3, 1.3, 1.2, 0.56], "600 K": [1.1, 1.1, 0.99, 0.56], "900 K": [0.92, 0.92, 0.88, 0.54]}, "highest_power_factor_over_relaxation_time_1e10_W_per_m_K2_s": {"300 K": 6.5, "600 K": 12, "900 K": 17}, "doping_at_that_power_factor_per_cm3": {"300 K": 7e+19, "600 K": 1e+20, "900 K": 2e+20}, "seebeck_coefficient_at_that_power_factor_microvolt_per_K": {"300 K": -169, "600 K": -172, "900 K": -173}, "gap_of_these_bands_eV": 1.8}, "structure": {"cell": {"a": 7.471, "b": 7.501, "c": 10.252, "alpha": 70.81, "beta": 71.17, "gamma": 83.31}, "sites": [["W", "2i", 0.2277, 0.2714, 0.0107], ["W", "2i", 0.2681, 0.7734, -0.0002], ["Sb", "2i", 0.0683, 0.1255, 0.671], ["Sb", "2i", 0.1279, 0.5683, 0.6682], ["Sb", "2i", 0.3787, 0.9235, 0.3335], ["Sb", "2i", 0.425, 0.374, 0.3319], ["O", "2i", 0.0246, 0.7439, 0.9432], ["O", "2i", 0.0895, 0.7337, 0.1866], ["O", "2i", 0.1241, 0.8023, 0.434], ["O", "2i", 0.1942, 0.3774, 0.5635], ["O", "2i", 0.2424, 0.0895, 0.1852], ["O", "2i", 0.2504, 0.4747, 0.0599], ["O", "2i", 0.2453, 0.0253, 0.9435], ["O", "2i", 0.2659, 0.4031, 0.813], ["O", "2i", 0.3079, 0.1173, 0.4354], ["O", "2i", 0.3833, 0.69, 0.5626], ["O", "2i", 0.4011, 0.7576, 0.8147], ["O", "2i", 0.4749, 0.7541, 0.0577]], "relaxed_in": "r²SCAN", "starting_structure": "a calculated one from the Materials Cloud three-dimensional crystals database, as copied in the data set Massive Atomic Diversity"}, "ground_state": {"method": "r²SCAN", "program": "dft", "energy_above_hull_meV_per_atom": 0, "magnetic_order": "none"}, "notes_on_the_results": {"notes": ["The bands have a gap of 1.80 eV, against a gap of 1.82 eV without spin–orbit coupling.", "Within 0.3 eV of their bottom, the conduction bands have minima at the zone-boundary point k = (0, 0, 0.5) (one valley). Here k is in the reciprocal axes of the conventional cell. Valleys with a barrier of under 15 meV between them count as one. Where two bands cross, the interpolation can make the crossing look like a valley.", "The sums count the calculated bands' states within 1.2 eV of the band edges, with BoltzTraP2's limit on the Fermi function's argument (fd._FD_XMAX) set to 60. For the second set, our script finds the mean squared velocity at each energy in bins of 0.005 meV, on up to eight randomly shifted k-meshes.", "BoltzTraP2 interpolated the bands from 1,065 k-points that symmetry leaves distinct, and misses further points near the edges by about 1 meV. The crystal's lattice planes lie up to 9.2 Å apart, so each k-point near a band edge was put on a line of 12 across the zone, at right angles to those planes. As a check, the sums were repeated with lines of half as many, and with a Fourier series that is smoother from one line to the next, each time with other random shifts. That changes the given tables of Seebeck coefficients and conductivities by 1% or less, with a coefficient's size taken as at least 86 μV/K and at most 500.", "The undoped values hang on the gap, and the coefficient above all on the assumption that electrons and holes have the same relaxation time. At 900 K they hold only for a perfect crystal, since a real one's defects can outnumber so few carriers. At 300 and 600 K so few carriers cross the gap that they aren't given.", "The values without an axis are for grains of all orientations side by side. In so low a symmetry the axes are the conductivity's principal ones, which are found anew at each doping and temperature. It can conduct under 5% as well along the third as it does at best, so the coefficient there is of little use."]}, "run_times": {"this_property": ["r²SCAN+SOC single point with band energies, 5 runs (36 atoms, 18 k-points): from 72 s (bands at 43 k-points) to 2.1 min (bands at 110 k-points) on 16 vCPUs (AMD EPYC), summing to 8.4 min.", "r²SCAN+SOC single point with band energies, 6 runs (36 atoms, 18 k-points): from 4.0 min to 6.0 min (both of those: bands at 111 k-points) on 16 vCPUs (Intel Xeon), summing to 30 min.", "BoltzTraP2, band interpolation and Boltzmann transport, 3 runs (36 atoms, 13 bands): from 23 s (762 irreducible k-points) to 24 s (1,065 irreducible k-points) on 4 vCPUs (Intel Xeon), summing to 71 s.", "BoltzTraP2, band interpolation and search for valleys (36 atoms, 13 bands, 404 irreducible k-points): 4 s on 4 vCPUs (AMD EPYC).", "Together these used 10 vCPU-hours."]}}